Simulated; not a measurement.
{"formula": "AgSbF6", "space_group": "Ia-3", "property": "point defect", "of": {"defect": "interstitial F"}, "method": {"name": "DD-RSH-CAM supercell at one k-point, with the atoms held where r²SCAN left them after a search in PBEsol, and corrected for its size", "program": "VASP 6.6.1, with our DFT code for the band gap and the permittivities, and pydefect 0.10.1 for the correction"}, "notes": ["Each charge's spin was chosen at a k-point that splits degenerate levels, and in PBEsol unless another came close there, so a higher one may be the true one. Only its likeliest places were calculated, so a lower one may have been missed. Only the nearest neighbours are listed, so longer bonds may be left out.", "In our tests on seven alkali halides, DD-RSH-CAM's gap was within 0.45 eV of the measured one in five, and 0.8 and 1.3 eV too wide in the two fluorides. So this gap may be too wide, and levels may lie nearer one edge or both than is given.", "The remaining notes are on the crystal's structure and ground state.", "r²SCAN puts Cu's and Ag's filled d levels too high, so such a compound's gap is typically 1 to 2 eV too narrow, and can close.", "With spin–orbit coupling a gap in r²SCAN is usually too narrow, so it needn't be nearer the real one than the gap without."], "caution": "Some of these results are doubtful; see the notes after them.", "structure": {"cell": {"a": 9.72}, "sites": [["Ag", "8a", 0, 0, 0], ["Sb", "8b", 0.25, 0.25, 0.25], ["F", "48e", 0.1039, 0.1361, 0.3118]], "relaxed_in": "r²SCAN", "starting_structure": "a measured one from the Crystallography Open Database"}, "values": {"host_band_gap_eV": 7.34, "stable_charges": [0, -1], "further_charges_may_be_stable": true, "transition_levels": [{"charges": "0/-1", "above_valence_band_eV": 2.78, "below_conduction_band_eV": 4.55}]}, "ground_state": {"method": "r²SCAN", "program": "our DFT code", "energy_above_hull_meV_per_atom": 0, "magnetic_order": "none"}, "notes_on_the_results": {"notes": ["From another starting structure this defect rearranged the whole cell, so a lower form exists, its energies are upper limits, and its levels may be wrong.", "Charges from +1 to −1 were calculated, in a supercell of 64 atoms whose images lie 9.7 Å apart. There, at one mean-value k-point, away from Γ, VASP relaxed ten defect structures with PBEsol, and then, with r²SCAN, the best at each charge that the defect held. A relaxation stops, often at its first step in the second functional, once it is predicted to gain under 4 meV more in the first or 8 meV in the second, and that gain is counted. One that runs out of steps may have up to 50 meV left. The size correction (after Kumagai and Oba) uses a static permittivity taken as 10.2. In our DFT code's perturbation theory with r²SCAN a polar vibration is too near zero in frequency to fix the permittivity, and that vibration is taken as real and very soft.", "VASP then ran DD-RSH-CAM on three of the defect's structures and on the perfect cell, with the atoms held. Those are the states that were stable in r²SCAN or might become so, and the hybrid hasn't tested any other charge. The valence-band top is the perfect cell's highest level, moved by r²SCAN's step from its k-point to the true top, and the gap of 7.3 eV is DD-RSH-CAM's by our DFT code. These values leave out spin–orbit coupling, which narrows the ground state's gap by 0.15 eV. DD-RSH-CAM's share of exact exchange falls from 100% at short range to 41% at long range, which is the inverse of the crystal's electronic permittivity, and is half way between at 0.3 Å.", "As the Fermi level rises through the gap, the defect's charge goes from 0 to −1. (0/−1) lies 2.78 eV above the valence-band top and 4.55 eV below the conduction-band bottom. No positive state was found to be stable in the gap (but no starting structure put a second hole into the first one's distortion).", "Counting from the valence-band top, the study from r²SCAN's energies, in HSE06's gap of 3.7 eV, has (0/−1) at 1.79 eV. That puts (0/−1) 1.94 eV below HSE06's conduction-band bottom. That study's energy at a charge of 0 isn't plain r²SCAN's, whose self-interaction tends to spread a carrier. The trapped hole's energy is taken from its orbital, as calculated in the same structure without that carrier.", "At a charge of −1, it has 1 Sb at 2.00 Å, 2 F at 2.29 to 2.33 Å and 1 Ag at 2.36 Å, and 2 F atoms have moved 0.8 Å away from it. At a charge of 0, with one unpaired electron and 96% of the atoms' spin on one F and two Ag, it has 2 Ag at 2.08 Å and 4 F at 2.45 to 2.50 Å.", "At a charge of −1, DD-RSH-CAM leaves a force of 1.6 eV/Å, net of any in the perfect cell, on an atom, so that state might gain up to some tenths of an eV by relaxing. With self-interaction taken out, the study in r²SCAN traps a hole 1.79 eV from the valence-band top, at a charge of 0. Methods can differ by half an eV or more on such a carrier, even on one structure.", "At a charge of +1 at least one starting structure didn't settle, or rearranged the whole cell, and is left out.", "The remaining notes are on the crystal's structure and ground state.", "Learned potentials relaxed some other structures of this formula and put them higher, and DFT didn't calculate them, so one may still be lower.", "The ground state's band edges weren't searched for again with spin–orbit coupling, so its gap with that may be too wide."], "on_the_method": {"known_error": "This sort of defect wasn't checked systematically, but donors' levels deeper than 0.1 eV were 0.4 eV from measured ones on average, and anion vacancies' 0.2 eV."}}, "run_times": {"this_property": ["Our DFT code, r²SCAN DFPT permittivity and Born charges with their ground state (32 atoms, 32 k-points, further k-points of its own for the field's response): 36 s on 16 vCPUs (AMD EPYC).", "Our DFT code, RPA@r²SCAN dielectric matrix at one q-point with its ground state (32 atoms, 1 k-point, 1,915 empty bands, 150 eV screening cutoff): 79 s on 16 vCPUs (Intel Xeon).", "Our DFT code, DD-RSH-CAM single point (32 atoms, 3×3×3 k-mesh): 65 s on 16 vCPUs (Intel Xeon).", "Our DFT code, r²SCAN single point (32 atoms, 5×5×5 k-mesh): 13 s on 16 vCPUs (Intel Xeon).", "Our DFT code, HSE06 single point (32 atoms, 3×3×3 k-mesh): 46 s on 16 vCPUs (Intel Xeon).", "Our DFT code, r²SCAN single point with band energies (32 atoms, 4×4×4 k-mesh, bands at 4 k-points): 21 s on 4 vCPUs (Intel Xeon).", "Our DFT code, r²SCAN DFPT Γ-point phonons, permittivity and Born charges with their ground state (32 atoms, 32 k-points, further k-points of its own for the field's response): 2.2 min on 16 vCPUs (AMD EPYC).", "pydefect, finite-size charge corrections, 18 runs: 2 to 4 s each on 4 vCPUs, summing to 40 s.", "Its runs, timed or not, include those on the perfect crystal, and the semilocal search for the defect's structures."]}}